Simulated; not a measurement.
{"formula": "Ca3Y2NpN6", "space_group": "C2/m", "property": "effective masses", "method": {"name": "r²SCAN without spin–orbit coupling or phonons, as the bare bands' conductivity masses, averaged over each edge's carriers at 300 K", "program": "The DFT code and BoltzTraP2 26.3.1"}, "notes": ["A carrier's mass is the harmonic mean over directions.", "The distance to the next band is the least at one k-point, among the states within 0.1 eV of the edge.", "The moments are held in their order, which a real crystal may have lost at 300 K. Another order, even of nearly the same energy, can halve or double a heavy mass.", "Values are capped at 50 mₑ. A heavier mass is only rough, and the interpolation's noise can make it far too light.", "In reality an actinide's 5f bands are much changed by spin–orbit coupling and by correlation, which are left out, so the figures for any edge that is made of them are only a rough guide.", "The remaining notes are on the crystal's structure and ground state.", "A partly filled 5f shell has several states in r²SCAN, and a calculation can end in one that is up to 0.1 eV per atom above the lowest, with another gap and another ranking of the magnetic orders.", "The ground state's moments on neptunium are the spins alone, without the orbital moments that spin–orbit coupling brings. The real moments on neptunium, and their order, may be quite different, or they may vanish.", "r²SCAN puts the filled 5f levels of neptunium too high and the empty ones too low, so the real gap may be much wider than r²SCAN's.", "With spin–orbit coupling a gap in r²SCAN is usually too narrow, so it needn't be nearer the real one than the gap without.", "r²SCAN can choose the wrong magnetic order, or give one to a crystal that really has none."], "caution": "Some of these results are doubtful; see the notes after them.", "values": {"electron_mass_mₑ": 6.5, "electron_masses_by_direction_mₑ": {"at 3° from the normal to the ab plane": 5.6, "along b": 5.9, "at 3° from a": 9.0}, "electron_density_of_states_mass_mₑ": 8.4, "effective_density_of_conduction_states_at_300_K_per_cm3": 6.1e+20, "distance_to_the_next_conduction_band_of_its_spin_eV": 0.01, "hole_mass_mₑ": "over 50", "hole_masses_by_direction_mₑ": {"along b": "over 50", "along a": "over 50", "normal to the ab plane": "over 50"}, "hole_density_of_states_mass_mₑ": 22, "effective_density_of_valence_states_at_300_K_per_cm3": 2.6e+21, "distance_to_the_next_valence_band_of_its_spin_eV": 0.29}, "structure": {"cell": {"a": 5.981, "b": 10.366, "c": 6.013, "beta": 109.44}, "sites": [["Ca", "2a", 0, 0, 0], ["Ca", "4g", 0, 0.3341, 0], ["Y", "4h", 0, 0.1669, 0.5], ["Np", "2d", 0, 0.5, 0.5], ["N", "4i", 0.2665, 0, 0.7145], ["N", "8j", 0.2277, 0.3458, 0.721]], "relaxed_in": "r²SCAN", "starting_structure": "a calculated one from the Alexandria database"}, "ground_state": {"method": "r²SCAN", "program": "dft", "energy_above_hull_meV_per_atom": 0, "magnetic_order": "antiferromagnetic"}, "notes_on_the_results": {"notes": ["Holes: 130 mₑ along b, 130 along a and 680 normal to the ab plane, with a harmonic mean of 180. Their density-of-states mass, with all bands and valleys, is 21.8 mₑ. At the edge's own wavevector, the next band of its spin lies 0.40 eV lower. Among the states within 0.1 eV of the edge, that vertical distance falls to about 0.29 eV.", "The magnetic cell is twice as large as the crystal's primitive cell. That folds the bands, so the next band can be the same one, brought from another wavevector."], "on_the_method": {"known_error": "We have no test on magnets or on bands as narrow as its electrons' and holes', whose masses depend strongly on the functional, and whose real carriers often hop as small polarons."}}, "run_times": {"this_property": ["r²SCAN single point with band energies, 6 runs (24 atoms, 120 k-points, spin-polarised): from 30 s (bands at 47 k-points) to 3.7 min (bands at 269 k-points) on 16 vCPUs, summing to 12 min.", "BoltzTraP2, band interpolation and Boltzmann transport (24 atoms, 22 bands, 602 irreducible k-points): 26 s on 4 vCPUs (Intel Xeon).", "Together these used 3.1 vCPU-hours."]}}